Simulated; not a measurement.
{"series": "W in place of Sc at the grain boundaries of Al3Sc (L12)", "what_changes": "the boundary", "about": "These values are gathered from the members' own records, and the series may have further members that aren't given here. A pair of members is compared in the methods that have both. The methods disagree on it if two put it in opposite orders, each by more than any stated margin, and it's otherwise too close to tell if one is within that margin. Signs are counted likewise. A percentage is null where the mean size is within the margin. Agreement between methods doesn't show that they're right.", "quantities": [{"quantity": "segregation energy, in eV: the guest's lowest form at the boundary less its lowest in the bulk, so negative where it's bound", "methods_and_checks": ["r²SCAN relaxations, from a learned potential's search, with the other methods as single points on those structures, scaled to their own lattices. They're at 0 K, with one guest in a small periodic cell. A guest is kept to its named sort of site, in the bulk too, though it may prefer another. In our tests on 6 cases in conducting compounds, twice the area moved the lowest segregation energy by 0.03 eV on average (3% of the mean size, and at most 0.05 eV), and the change in the work of separation by 0.02 eV on average (2% of the mean size, and at most 0.03 eV). Harder searches on other potentials found a form over 0.05 eV lower, in the bulk or at the boundary, in 1 of 20 random cases, and on the faces in 1 of 20. The wider cells were of NiAl, RuAl and TiN, the searches were in those, ZrN and TaN, and neither had a silicide or an antisite. Too few measurements could be compared to pass or fail our segregation energies in conducting compounds. Against the only one, a loosely measured free energy in NiAl, r²SCAN bound the guest too strongly, by 438% of the measured size."], "members": [{"member": "Σ11 (113)[1-10] symmetric tilt boundary", "r²SCAN": -0.88, "PBEsol": -0.81, "RPBE": -0.8}, {"member": "Σ5 (210)[001] symmetric tilt boundary", "r²SCAN": -0.43, "PBEsol": -0.4, "RPBE": -0.4}, {"member": "Σ3 (112)[1-10] symmetric tilt boundary", "r²SCAN": -1.23, "PBEsol": -1.17, "RPBE": -1.13}, {"member": "Σ5 (310)[001] symmetric tilt boundary", "r²SCAN": -0.78, "PBEsol": -0.74, "RPBE": -0.71}], "agreement": {"margin": 0.05, "all methods": {"on_each_member's_sign": {"agree": 4, "disagree": 0}, "on_each_pair's_order": {"agree": 6, "disagree": 0}}, "PBEsol against r²SCAN": {"on_each_member's_sign": {"agree": 4, "disagree": 0}, "on_each_pair's_order": {"agree": 6, "disagree": 0}, "mean_difference": 0.05, "mean_absolute_difference_as_percent_of_the_mean_size": 6.0, "mean_absolute_difference_in_changes_between_members_as_percent_of_their_mean_size": 5.6}, "RPBE against r²SCAN": {"on_each_member's_sign": {"agree": 4, "disagree": 0}, "on_each_pair's_order": {"agree": 6, "disagree": 0}, "mean_difference": 0.07, "mean_absolute_difference_as_percent_of_the_mean_size": 8.4, "mean_absolute_difference_in_changes_between_members_as_percent_of_their_mean_size": 8.8}}}, {"quantity": "change in the ideal work of separation, in eV for each guest, when the boundary is parted into two free faces, with the guest in its lowest form on or just under either face", "methods_and_checks": ["r²SCAN relaxations, from a learned potential's search, with the other methods as single points on those structures, scaled to their own lattices. They're at 0 K, with one guest in a small periodic cell. A guest is kept to its named sort of site, in the bulk too, though it may prefer another. In our tests on 6 cases in conducting compounds, twice the area moved the lowest segregation energy by 0.03 eV on average (3% of the mean size, and at most 0.05 eV), and the change in the work of separation by 0.02 eV on average (2% of the mean size, and at most 0.03 eV). Harder searches on other potentials found a form over 0.05 eV lower, in the bulk or at the boundary, in 1 of 20 random cases, and on the faces in 1 of 20. The wider cells were of NiAl, RuAl and TiN, the searches were in those, ZrN and TaN, and neither had a silicide or an antisite. Too few measurements could be compared to pass or fail our changes to cohesion in conducting compounds. r²SCAN had the right sign for 0 of 2 guests that mechanical tests find to strengthen NiAl's boundaries, or for 2 of 2 with the guest left where the cut finds it. No other compound was checked."], "members": [{"member": "Σ11 (113)[1-10] symmetric tilt boundary", "r²SCAN": 0.21, "PBEsol": 0.2, "RPBE": 0.17}, {"member": "Σ5 (210)[001] symmetric tilt boundary", "r²SCAN": -0.3, "PBEsol": -0.28, "RPBE": -0.25}, {"member": "Σ3 (112)[1-10] symmetric tilt boundary", "note": "In r²SCAN, on the faces, the cell without the guest is magnetic, which may be an artefact. ", "r²SCAN": -0.31, "PBEsol": -0.29, "RPBE": -0.28}, {"member": "Σ5 (310)[001] symmetric tilt boundary", "r²SCAN": 0.1, "PBEsol": 0.11, "RPBE": 0.09}], "agreement": {"margin": 0.05, "all methods": {"on_each_member's_sign": {"agree": 4, "disagree": 0}, "on_each_pair's_order": {"agree": 5, "disagree": 0, "too_close_to_tell": 1}}, "PBEsol against r²SCAN": {"on_each_member's_sign": {"agree": 4, "disagree": 0}, "on_each_pair's_order": {"agree": 5, "disagree": 0, "too_close_to_tell": 1}, "mean_difference": 0.01, "mean_absolute_difference_as_percent_of_the_mean_size": 6.5, "mean_absolute_difference_in_changes_between_members_as_percent_of_their_mean_size": 5.1}, "RPBE against r²SCAN": {"on_each_member's_sign": {"agree": 4, "disagree": 0}, "on_each_pair's_order": {"agree": 5, "disagree": 0, "too_close_to_tell": 1}, "mean_difference": 0.0075, "mean_absolute_difference_as_percent_of_the_mean_size": 14.1, "mean_absolute_difference_in_changes_between_members_as_percent_of_their_mean_size": 15.8}}}]}